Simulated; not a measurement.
{"formula": "BaBiBS4", "space_group": "C2/m", "property": "point defect", "of": {"defect": "K on Ba's site"}, "method": {"name": "HSE06 supercell at one k-point, with the atoms held where r²SCAN left them after a search in PBEsol, and corrected for its size", "program": "VASP 6.6.1, with our DFT code for the band gap and the permittivities, and pydefect 0.10.1 for the correction", "known_error": "Only two deep acceptors' levels were checked, which were 0.06 and 0.13 eV deeper than measured."}, "notes": ["Only the nearest neighbours are listed, so longer bonds may be left out.", "In such a compound of Bi, HSE06's gap may be too wide as well as too narrow, and the levels' depths err with it.", "The remaining notes are on the crystal's structure and ground state.", "Without spin–orbit coupling, the gap in r²SCAN of a compound of Pb, Bi or Po can be far wider than the real one, as it is in PbTe and Bi₂Te₃.", "With spin–orbit coupling a gap in r²SCAN is usually too narrow, so it needn't be nearer the real one than the gap without."], "caution": "Some of these results are doubtful; see the notes after them.", "structure": {"cell": {"a": 15.173, "b": 6.269, "c": 7.676, "beta": 101.29}, "sites": [["Ba", "4i", 0.1805, 0, 0.1905], ["Bi", "4i", 0.4515, 0, 0.2419], ["B", "4i", 0.1041, 0, 0.656], ["S", "4i", 0.0348, 0, 0.82], ["S", "4i", 0.3397, 0, 0.9546], ["S", "8j", 0.1395, 0.2477, 0.5708]], "relaxed_in": "r²SCAN", "starting_structure": "a measured one from the Crystallography Open Database"}, "values": {"host_band_gap_eV": 2.79, "stable_charges": null, "transition_levels": [{"charges": "0/-1", "above_valence_band_eV": null, "below_conduction_band_eV": null}]}, "ground_state": {"method": "r²SCAN", "program": "our DFT code", "energy_above_hull_meV_per_atom": 0, "magnetic_order": "none"}, "notes_on_the_results": {"notes": ["Charges from +1 to −1 were calculated, in a supercell of 56 atoms whose images lie 9.9 Å apart. There, at one mean-value k-point, away from Γ, VASP relaxed eight defect structures with PBEsol, and then, with r²SCAN, the best at each charge that the defect held. A relaxation stops, often at its first step in the second functional, once it is predicted to gain under 4 meV more in the first or 8 meV in the second, and that gain is counted. One that runs out of steps may have up to 50 meV left. The size correction (after Kumagai and Oba) uses a static permittivity taken as 8 to over 200 by axis. In our DFT code's perturbation theory with r²SCAN a polar vibration is too near zero in frequency to fix the permittivity, and that vibration is taken as real and very soft.", "VASP then ran HSE06 on two of the defect's structures and on the perfect cell, with the atoms held. Those are the states that were stable in r²SCAN or might become so, and the hybrid hasn't tested any other charge. The valence-band top is the perfect cell's highest level, moved by r²SCAN's step from its k-point to the true top, and the gap of 2.8 eV is HSE06's by our DFT code. These values leave out spin–orbit coupling, which narrows the ground state's gap by 0.31 eV.", "The study in r²SCAN has these doubts. A hole traps itself beside it by 0.52 eV, and in the perfect crystal by 0.67 eV, so the defect hardly binds it, and the energy and levels at a charge of 0 aren't counted. The hybrid ran only on its structures, so a level beside a charge of 0 isn't settled here either.", "As the Fermi level rises through the gap, the defect's charge seems to go from 0 to −1. (0/−1) isn't settled: at a charge of 0, the study in r²SCAN, with self-interaction taken out, traps its hole, and the hybrid binds it less than that study does, and by under 0.6 eV if at all, on a structure from that study. It isn't known whether the defect can turn positive.", "Counting from the valence-band top, the study from r²SCAN's energies, in the same gap, has (0/−1) at 0.52 eV. That study's energy at a charge of 0 isn't plain r²SCAN's, whose self-interaction tends to spread a carrier. The trapped hole's energy is taken from its orbital, as calculated in the same structure without that carrier. Not all of that study's levels are settled.", "At a charge of −1, it has 9 S at 3.26 to 3.69 Å and 1 B at 3.97 Å, where Ba had 9 S at 3.24 to 3.47 Å and 1 B at 3.97 Å.", "With self-interaction taken out, the study in r²SCAN traps a hole 0.52 eV from the valence-band top, at a charge of 0. Methods can differ by half an eV or more on such a carrier, even on one structure.", "These further numbers aren't settled. A state at a charge of 0 isn't counted, since a carrier is bound less than in r²SCAN with its self-interaction taken out. If it is counted, then by HSE06's own states, at 0 and −1, (0/−1) lies 0.24 eV above the valence-band top.", "No starting structure put a second hole into the first one's distortion, so a state with two may lie lower than any here, which would deepen its level or add one."]}, "run_times": {"this_property": ["Our DFT code, r²SCAN single point (14 atoms, 30 k-points): 9 s on 4 vCPUs (AMD EPYC).", "Our DFT code, HSE06 single point with band energies (14 atoms, 30 k-points, bands at 5 k-points): 3.0 min on 16 vCPUs (AMD EPYC).", "Our DFT code, r²SCAN single point with band energies (14 atoms, 64 k-points, bands at 4 k-points): 15 s on 4 vCPUs (AMD EPYC).", "Our DFT code, r²SCAN DFPT Γ-point phonons, permittivity and Born charges with their ground state (14 atoms, 48 k-points, further k-points of its own for the field's response): 59 s on 16 vCPUs (AMD EPYC).", "Our DFT code, r²SCAN DFPT Γ-point phonons with their ground state (14 atoms, 192 k-points): 82 s on 16 vCPUs (AMD EPYC).", "pydefect, finite-size charge corrections, 17 runs: 2 to 5 s each on 4 vCPUs, summing to 59 s.", "Its runs, timed or not, include those on the perfect crystal, and the semilocal search for the defect's structures."]}}